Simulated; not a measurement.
{"formula": "Tb2CuGe6", "space_group": "Amm2", "property": "Bader charges", "method": {"name": "r²SCAN, with Bader's analysis of the density", "program": "our DFT code", "known_error": "In our tests on ten compounds of lanthanides with 4f in the core, our DFT code's charge on the lanthanide was 0.03 to 0.08 e higher than VASP's, and no other element's differed by more."}, "notes": ["Sites are numbered by element in the order of the structure's list, and are given only where an element's atoms differ by 0.05 e or more.", "A Bader charge is not an oxidation state: in a salt it's usually smaller, and in an alloy it also counts how the atoms share the space.", "Our own script averages the atoms' charges, and gives any maximum of the density on a bond between two like atoms of a non-metal or metalloid to those atoms.", "Electrons between the atoms, as in an electride, count as an atom's unless the density has a maximum there.", "The remaining notes are on the crystal's structure and ground state.", "Tb is calculated as trivalent, with its 4f electrons held in the core, so their moment and levels are left out. Its PAW file is pslibrary's, regenerated with an added f projector that was set by agreement with VASP."], "structure": {"cell": {"a": 4.086, "b": 4.013, "c": 21.344}, "sites": [["Tb", "2a", 0, 0, 0], ["Tb", "2a", 0, 0, 0.3339], ["Cu", "2b", 0.5, 0, 0.5556], ["Ge", "2a", 0, 0, 0.6148], ["Ge", "2a", 0, 0, 0.73], ["Ge", "2b", 0.5, 0, 0.1154], ["Ge", "2b", 0.5, 0, 0.2309], ["Ge", "2b", 0.5, 0, 0.4473], ["Ge", "2b", 0.5, 0, 0.8764]], "relaxed_in": "r²SCAN", "starting_structure": "a calculated one from the Materials Project"}, "values": {"mean_charges_e": {"Tb": 1.52, "Cu": -0.38, "Ge": -0.44}, "charges_of_unlike_sites_e": {"Tb1": 1.55, "Tb2": 1.49, "Ge1": -0.2, "Ge2": -0.27, "Ge3": -0.18, "Ge4": -0.26, "Ge5": -0.92, "Ge6": -0.83}, "mean_basin_volumes_Å3": {"Tb": 17.3, "Cu": 13.9, "Ge": 21.1}}, "ground_state": {"method": "r²SCAN", "program": "our DFT code", "energy_above_hull_meV_per_atom": 56, "magnetic_order_without_4f_moments": "none"}, "run_times": {"this_property": ["Our DFT code, r²SCAN single point with Bader charges (9 atoms, 560 k-points): 66 s on 4 vCPUs (AMD EPYC)."]}}